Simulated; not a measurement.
{"formula": "Ta2IrB2", "space_group": "Immm", "property": "orbital make-up of the electronic states", "method": {"name": "r²SCAN, with Löwdin's projections of the states", "program": "our DFT code", "known_error": "In our tests on 61 crystals, our DFT code and VASP agreed within 0.05 eV on a centre and 1 point on a share nine times in ten, but another choice of orbitals often changes a share by 10 to 60% of itself, and typically moves a centre by 0.1 eV, or by 0.3 for an early metal's d and 0.7 for a metal's p."}, "notes": ["Our DFT code projects the states on free atoms' orbitals, made orthogonal by Löwdin's method, and our own script averages over energy, so counts and shares are approximate.", "A shell's centre is the mean energy of the middle 80% of its filled states, over all its element's atoms, and its marks are the means around their 10% and 90% points. Its count includes its share of the bonds, so a formally empty shell has one too.", "Energies are from the Fermi level, and states are counted down to −12 eV, or −17 for Ta 5d and B 2p. A shell may have gaps between its marks, so its centre is a mean and needn't be a level. Weight in a distant band can pull a mark far out, and the centre too.", "Densities of states are of both spins, and are converged to about 5%, except beside narrow peaks and in dips. Those at the Fermi level are averaged over about 0.1 eV, so beside a steep edge they take in its tail.", "The rest of the states lies in shells that aren't named, such as most elements' outer s, or in no orbital, as between the atoms. Most metals' empty p shells aren't projected on, so their neighbours' counts and shares take in part of that weight.", "These states are calculated without spin–orbit coupling, which would split Ir 5d and Ta 5d."], "structure": {"cell": {"a": 3.323, "b": 4.784, "c": 7.506}, "sites": [["Ta", "4i", 0, 0, 0.2961], ["Ir", "2b", 0, 0.5, 0.5], ["B", "4g", 0, 0.3101, 0]], "relaxed_in": "r²SCAN", "starting_structure": "a calculated one from the Alexandria database"}, "values": {"filled_shells": {"Ta 5d": {"electrons_per_atom": 3.9, "centre_eV": -3.32, "lower_mark_eV": -7.6, "upper_mark_eV": -0.6}, "Ir 5d": {"electrons_per_atom": 7.7, "centre_eV": -4.27, "lower_mark_eV": -6.9, "upper_mark_eV": -1.2}, "B 2p": {"electrons_per_atom": 2.6, "centre_eV": -4.78, "lower_mark_eV": -8.4, "upper_mark_eV": -1.6}}, "states_at_the_fermi_level_per_eV_per_atom": 0.42, "mean_states_per_eV_per_atom_in_ranges_from_the_fermi_level": {"−1.5 to 0 eV": 0.47, "−0.3 to 0 eV": 0.44, "0 to 0.3 eV": 0.38, "0 to 1.5 eV": 0.35}, "shares_at_the_fermi_level_percent": {"Ta 5d": 57, "Ir 5d": 29, "B 2p": 9, "the rest": 4}, "states_at_the_fermi_level_per_eV_per_atom_of_its_element": {"Ta 5d": 0.61, "Ir 5d": 0.62, "B 2p": 0.099}}, "ground_state": {"method": "r²SCAN", "program": "our DFT code", "energy_above_hull_meV_per_atom": 58, "magnetic_order": "none"}, "notes_on_the_results": {"notes": ["Within 1.5 eV of the Fermi level the density of states, per eV and atom and averaged over about 0.1 eV, is highest (0.53) at −1.30 eV. Within 1.5 eV of the Fermi level it is lowest (0.30) at +0.60 eV."]}, "run_times": {"this_property": ["Our DFT code, r²SCAN single point with density of states (5 atoms, 13×13×13 k-mesh, 24×24×24 k-mesh for the density of states): 17 s on 16 vCPUs (AMD EPYC)."]}}